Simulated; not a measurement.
{"formula": "ZnCO3", "space_group": "R-3c", "property": "the elastic constants, and the bulk, shear and Young's moduli", "method": {"name": "small strains, starting from the crystal as relaxed in vdW-DF-cx", "program": "VASP 6.6.1", "run_in": "vdW-DF-cx", "as_run": ["VASP strained the relaxed crystal, in vdW-DF-cx."], "by_quantity": ["bulk modulus: vdW-DF-cx, Hill's mean"], "in_general": "The cell is strained slightly along each independent direction, its atoms are relaxed, and the elastic constants are read from the stresses, in the ground state's own method and magnetic order. The moduli are Hill's means for a dense polycrystal at 0 K. They say how a perfect crystal gives at first, and nothing of when it yields or breaks. Our DFT code, VASP or ABINIT gives the forces and stresses, and our own scripts fit the constants to them. Outside our DFT code they also relax the atoms, and they correct VASP's stress for its cutoff."}, "notes": ["VASP strained the relaxed crystal, in vdW-DF-cx."], "structure": {"cell": {"a": 4.669, "c": 14.894}, "sites": [["Zn", "6b", 0, 0, 0], ["C", "6a", 0, 0, 0.25], ["O", "18e", 0.2772, 0, 0.25]], "relaxed_in": "vdW-DF-cx", "starting_structure": "a measured one from the Crystallography Open Database"}, "values": {"bulk_modulus_in_GPa": 129, "shear_modulus_in_GPa": 56, "Young's_modulus_in_GPa": 146}, "notes_on_the_results": {"notes": ["Elastic constants in GPa (atoms relaxed under strains of about 1%, x along a and y in the plane of a and b): C₁₁ = 256, C₁₂ = 113, C₁₃ = 80.0, C₃₃ = 155, C₄₄ = 43.7, C₁₄ = 8.9.", "A polycrystal, by Hill's mean: bulk modulus 129 GPa, shear modulus 55.6 GPa, Young's modulus 146 GPa, Poisson's ratio 0.31."]}, "run_times": {"this_calculation": ["The learned potential PET-OMat, finite-difference Hessian to precondition DFT's relaxation, 4 runs (10 atoms): 10 to 11 s each on 4 vCPUs (AMD EPYC), summing to 42 s.", "VASP, vdW-DF-cx relaxation in a fixed cell for the elastic constants, 4 runs (10 atoms, 200 k-points): from 94 s (2 steps) to 2.2 min (3 steps) on 16 vCPUs, summing to 7.9 min.", "Together these used 2.2 vCPU-hours."]}}